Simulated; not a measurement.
{"film": "amorphous In–Ga–Zn oxide (In:Ga:Zn = 1:4:1)", "defect": "an oxygen vacancy", "method": "Plane-wave PAW DFT in VASP 6.6.1, with the potentials In_d, Ga_d_GW, Zn, O and H, at 450 eV, in a periodic amorphous cell of about 72 metal atoms, made self-consistent at the one k-point (¼, ¼, ¼). Each run begins with a rough one in PBEsol, which in a charged cell gives a BRMIX warning, as it starts from neutral atoms. Every run is a single point at a structure that r²SCAN relaxed in our DFT code, in a cell that a learned potential had quenched. A defect's structure is a minimum from a search about one site. It needn't be the lowest there, nor its charge the stable one. The cell has one defect for about 100 O, and a uniform background cancels any charge. Its O are matched to the perfect film's by the least movement, which also names any vacant site, and a distance from the defect is from the nearest of that site and its H. r²SCAN and LAK are meta-GGAs, and HSE06 is a screened hybrid. A quadrupole coupling, as NMR sees it, is C_Q = eQV_zz/h, where V_zz is the largest principal value in size of the electric field gradient at the nucleus, with the atoms at rest and no spin. η is that tensor's asymmetry, from 0 to 1, and near 1 the sign of C_Q means little. Q is 2.85783 for ²H, −25.58 for ¹⁷O, 772 for ¹¹⁵In, 107 for ⁷¹Ga and 122 for ⁶⁷Zn, in mb (Pyykkö, Mol. Phys. 116, 1328, 2018), the last good to 8%. The cores are frozen, so their polarisation is left out. The atoms described are any H, any hydroxyl's O, the nearest metal to any H on metal and, where electrons are trapped, the nearby metal or pair of metals whose spheres gain most s electrons in r²SCAN. Beside an H, those must also match the metals that hold the electrons in our DFT code. If that leaves no O or no metal, the most changed one is added, which is that within 4 Å whose 1s level the defect moves most, up or down. In, Ga and Zn count as bonded to O within 2.65, 2.35 and 2.5 Å, and to H within 2.45, 2.2 and 2.25, and H to O within 1.3.", "film's_making": "The film is modelled by 8 cubic, periodic and stoichiometric cells of 174 atoms, with no surface and no hydrogen of their own. A learned potential cooled each from a melt, at 10 K/ps from 1,900 to 700 K, at no pressure. r²SCAN relaxed the cells to zero pressure, though a cube keeps a shear stress of about 1 GPa, and aged them: it put a vacancy (neutral, and +2) or a proton at each O, or a hydride beside each metal atom, relaxed, undid that and relaxed again, and kept any form that was over 0.04 eV lower with no O–O or metal–metal bond. A wider search can still find lower ones. A sputtered or ALD film isn't made so, and its structure may differ.", "known_errors": "Against PySCF's r²SCAN with all electrons in 11 small molecules, the gradients at In, Ga and Zn were on average 10 to 12% too small with the usual potentials, and 2 to 4% with semicore ones, which free the next s and p shells. With either they were about 4% too small at O, and 3% too large at H. In four cells of amorphous InGaZnO₄, semicore potentials raised In's by 10%, Ga's by 9% and Zn's by 4%. No value here is corrected for that. In five defects' cells with the usual potentials, a cutoff of 600 eV or four k-points moved an element's in r²SCAN by under 1% on average. No larger cell was tried, and no second code has repeated a film.", "lab_check": "Against seven measured couplings of Zn, Ga and O in crystalline oxides and hydroxides, r²SCAN's median miss was 20%, which misses our bar of 15%, LAK's 20% and HSE06's 18%. r²SCAN's were 20 to 26% too small at three Ga, 43% at the one Zn, and up to 17% too large at three O. With semicore potentials, which we tried afterwards, its median miss was 18%. We found none at In or H, or in a film.", "series": "Quadrupole couplings: oxygen vacancies in amorphous In–Ga–Zn oxide (In:Ga:Zn = 1:4:1)", "cell": {"name": "cell 8, site 91", "atoms_with_no_defect": "In12 Ga48 Zn12 O102", "side_Å": 12.8, "film's_density_g/cm³": 5.53}, "charge": "+2", "metals_about_the_vacant_site_in_the_perfect_film": "InGaZn", "atoms_within_4_Å_of_the_defect_or_described_below,_by_their_numbers_in_this_cell,_xyz_in_Å": "the vacant site: 0.00 0.00 0.00; Zn 63: -0.03 -1.51 -1.66; In 0: 1.88 1.03 1.04; O 87: -0.42 0.19 -2.64; Ga 19: -1.61 1.35 -1.76; O 145: 0.66 0.40 2.74; O 74: 1.53 -2.39 -0.51; O 159: 2.55 1.16 -1.19; O 158: -1.67 -2.40 -0.90; O 150: -1.55 2.68 -0.39; Ga 57: -1.15 0.15 2.94; O 147: 1.35 2.86 0.19; O 101: -2.99 0.37 -1.01; O 129: -2.47 0.87 1.85; O 134: -1.78 -1.48 2.29; O 140: 3.11 -0.57 1.36; Ga 56: -3.25 -1.42 -1.30; Ga 15: 3.33 -1.83 0.04; O 157: -0.36 2.84 -2.62; Ga 21: -2.78 2.52 1.07; O 127: 2.25 -1.36 -3.00", "nuclei": [{"nucleus": "¹⁷O of atom 157", "is": "the most changed O within 4 Å", "neighbours_(and_how_many_O_each_metal_has)": "Ga at 1.83 Å (5 O), Ga at 1.93 Å (6 O), Zn at 2.10 Å (4 O), Ga at 2.12 Å (5 O)", "from_the_defect_Å": 3.88, "in_the_perfect_film": "Ga at 1.81 Å (4 O), Ga at 1.89 Å (6 O), Zn at 2.05 Å (5 O)", "moved_from_there_Å": 0.31, "in_the_perfect_film_in_r²SCAN": {"C_Q_MHz": 4.91, "η": 0.78}, "C_Q_MHz": {"r²SCAN": -3.37, "LAK": -3.19, "HSE06": -3.52}, "η": {"r²SCAN": 0.9, "LAK": 0.92, "HSE06": 0.88}}, {"nucleus": "¹¹⁵In of atom 0", "is": "the most changed metal within 4 Å", "neighbours": "O at 2.04, 2.09, 2.18, 2.19 and 2.33 Å; nearest metal Zn at 3.15 Å", "from_the_defect_Å": 2.38, "in_the_perfect_film": "O at 2.08, 2.08, 2.14, 2.23, 2.38 and 2.39 Å; nearest metal Zn at 3.24 Å", "moved_from_there_Å": 0.32, "in_the_perfect_film_in_r²SCAN": {"C_Q_MHz": -182, "η": 0.99}, "C_Q_MHz": {"r²SCAN": -348, "LAK": -344, "HSE06": -369}, "η": {"r²SCAN": 0.8, "LAK": 0.78, "HSE06": 0.8}}], "other_atoms_within_4_Å": {"columns": "the atom (and its neighbours), its distance from the defect in Å, C_Q in MHz in the perfect film in r²SCAN, the same here in r²SCAN, LAK and HSE06, and η here in r²SCAN", "rows": ["Zn 63 (4 O, was 5 O) 2.24 -28.6 -10.7 -10.8 -11.0 0.86", "O 87 (Ga3Zn) 2.68 2.73 2.79 2.67 2.86 0.54", "Ga 19 (5 O, was 4 O) 2.74 21.4 23.3 23.3 24.1 0.29", "O 145 (InGa2) 2.85 5.60 6.23 5.81 6.45 0.12", "O 74 (InGa2Zn) 2.88 3.83 3.59 3.31 3.77 0.51", "O 159 (InGa2) 3.05 4.26 4.97 4.56 5.22 0.42", "O 158 (Ga2Zn) 3.06 6.03 6.21 5.92 6.29 0.46", "O 150 (Ga3) 3.12 5.85 5.28 4.90 5.50 0.24", "Ga 57 (4 O) 3.16 16.6 16.0 16.1 16.8 0.15", "O 147 (InGa3) 3.17 1.82 2.26 2.07 2.39 0.90", "O 101 (InGa2) 3.18 5.21 4.54 4.30 4.67 0.83", "O 129 (Ga3) 3.20 6.08 6.15 5.74 6.35 0.12", "O 134 (Ga3) 3.26 4.83 4.42 4.10 4.56 0.50", "O 140 (InGaZn) 3.44 5.65 6.03 5.55 6.25 0.13", "Ga 56 (5 O) 3.78 9.1 10.9 11.1 11.4 0.94", "Ga 15 (4 O) 3.80 13.0 11.9 11.9 12.3 0.51", "Ga 21 (4 O) 3.90 -12.9 -8.6 -8.5 -8.9 0.61", "O 127 (Ga3) 3.99 5.12 4.78 4.54 4.96 0.45"]}, "run_times": ["r²SCAN ground state, with core levels and field gradients, in VASP, 2 runs (173 to 174 atoms): 534 to 799 s each on 16 vCPUs (AMD EPYC).", "LAK ground state, with core levels and field gradients, in VASP (173 atoms): 970 s on 16 vCPUs (AMD EPYC).", "HSE06 ground state, with core levels and field gradients, in VASP (173 atoms): 2,538 s on 16 vCPUs (Intel Xeon)."]}